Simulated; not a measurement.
{"formula": "BeS", "space_group": "P4_2/mnm", "property": "electric field gradients and quadrupole couplings", "method": {"name": "r²SCAN", "program": "dft", "known_error": "In our tests on 74 crystals, 83 quadrupole couplings of various elements lay typically 10% from the measured ones, and within 25% four times in five, though small ones can be far off."}, "notes": ["The gradients are for atoms at rest. Vzz is the tensor's principal value of largest size. A coupling is the size of eQVzz/h, for the isotope's tabulated quadrupole moment Q (Stone, IAEA, INDC(NDS)-0833, 2021).", "The remaining notes are on the crystal's structure and ground state.", "The gap in r²SCAN is typically 20 to 30% too narrow, by our tests."], "values": {"sites": {"Be": {"Vzz_1e21_V_per_m2": -0.079, "asymmetry": 0.74, "isotope": "9Be", "quadrupole_coupling_size_MHz": 0.101, "highest_NQR_line_MHz": 0.055}, "S": {"Vzz_1e21_V_per_m2": -2.08, "asymmetry": 0.66, "Vzz_axis": "at right angles to c", "isotope": "33S", "quadrupole_coupling_size_MHz": 3.49, "highest_NQR_line_MHz": 1.87}}}, "structure": {"cell": {"a": 5.907, "c": 3.46}, "sites": [["Be", "4f", 0.1689, 0.1689, 0], ["S", "4g", 0.1913, 0.8087, 0]], "relaxed_in": "r²SCAN", "starting_structure": "a calculated one from the Alexandria database"}, "ground_state": {"method": "r²SCAN", "program": "dft", "energy_above_hull_meV_per_atom": 59, "magnetic_order": "none"}, "notes_on_the_results": {"notes": ["By Löwdin's projections, S's p orbital along the axis of Vzz holds 1.55 electrons, and the two across it 1.47 each on average. These counts move charge from anions to cations, so they compare only between sites with like neighbours, and to about 0.03 electron. In our tests an imbalance of under 0.2 electron followed the gradient poorly.", "The remaining notes are on the crystal's structure and ground state.", "The crystal lies 59 meV per atom above another structure of this formula, a measured one (COD 9008836) in space group F-43m."]}, "run_times": {"this_property": ["r²SCAN single point with electric field gradients (8 atoms, 300 k-points): 4 s on 4 vCPUs (AMD EPYC).", "r²SCAN single point (8 atoms, 300 k-points): 5 s on 4 vCPUs (AMD EPYC).", "Together these used 36 vCPU-seconds."]}}